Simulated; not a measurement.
{"material": "amorphous SiO₂/largely crystalline HfO₂ with an oxide layer of 50% Dy and 50% Pa", "family": "dipole layers between amorphous silica and largely crystalline hafnia", "design": {"dopant": "Dy", "codopant": "Pa", "share": 50}, "added_cations_1e14_per_cm2": {"Dy": 3.63, "Pa": 3.63}, "method": "Learned potentials made this structure. NEP89 quenched the two films, and PET-MAD relaxed them, and then, with every mass set to 25 u, melted the middle of the stack at 5000 K, held it at 3200 K for 4.5 ps, cooled it to 1400 K in 9 ps and then to 100 K, and relaxed it. r²SCAN in our DFT code at 500 eV (PAW, Γ point, dipole correction) then relaxed it for up to 12 steps, towards 0.12 eV/Å. Atoms tagged 0 stayed where the potentials put them, and those tagged 2 moved as one body. The undoped stacks' and crystalline oxides' values were calculated beforehand in our DFT code, with the same PAW files. A threshold shift is the vacuum step of a blank, which is the same stack with a layer of HfO₂, less this stack's. The learned potential is poor for open 4f shells, so it melted Y in place of Dy, and only the DFT relaxation tells the two apart. There Dy is trivalent, with its 4f electrons held in the core, so their levels are left out of the gap.", "check_against_measurements": "This method missed its check: for six elements, differences between mean shifts were 0.32 V off, where 0.25 was allowed and predicting no change gives 0.44. That supports a large change's direction, and not its size. The other quantities are unchecked. Measured with Dy alone, in other stacks: about −0.25 V from a 1 nm cap, of which an unknown share reached the interface (Van Elshocht et al., Journal of Vacuum Science and Technology B 27, 209, 2009). No measured shift was compared for Pa.", "limits": "There is no silicon channel, gate metal or fixed charge, and the layer was put at the interface by hand. The potentials have no explicit long-range electrostatics. PET-MAD's energies favour large dipoles more than r²SCAN's do, so it probably exaggerates differences between layers. The slab's free faces can set its gap. The melt's height is fixed by an assumed volume for each oxide, which the added thickness mostly repeats.", "note": "This is one small glass. Its step scatters from glass to glass by 0.6 to 1.2 V, depending on the layer, so only the mean of many is a prediction. A state's shares are as our DFT code divides it among the atoms, and another division would give other shares.", "caution": "Some of these results are doubtful; see the notes after them.", "zero_of_the_shifts": "The blank only adds HfO₂ to HfO₂, which should shift nothing, yet its vacuum step lies 0.26 ± 0.05 V from that of the stack with no layer, for an unknown cause. So the zero of these shifts is unsure by about that much, and those from the blank were mostly more negative than the measured ones. This layer's mean shift is negative from the blank and positive from the stack with no layer, so the calculation doesn't show which way it moves a threshold.", "threshold_shift_of_all_cells_V": {"mean": -0.192, "standard_error": 0.068, "cells": 128, "mean_from_the_stack_with_no_layer": 0.073}, "r2SCAN": {"vacuum_step_hafnia_less_silica_eV": -1.779, "slab_gap_eV": 3.132, "highest_filled_state_shares": {"O": 0.83, "Si": 0.01, "Hf": 0.01, "Dy": 0.01, "Pa": 0.13}, "lowest_empty_state_shares": {"O": 0.13, "Si": 0.0, "Hf": 0.01, "Dy": 0.0, "Pa": 0.85}, "threshold_shift_V": -0.079, "largest_force_left_eV_per_angstrom": 0.118, "dopants": {"Dy": {"effective_coordination_number": 5.15, "oxygen_bond_angstrom": 2.275, "share_of_its_oxygens_on_Si": 0.1, "share_of_its_oxygens_on_Hf": 0.6}, "Pa": {"effective_coordination_number": 5.34, "oxygen_bond_angstrom": 2.156, "share_of_its_oxygens_on_Si": 0.21, "share_of_its_oxygens_on_Hf": 0.47}}, "Si_O_Si_bridges": 45, "oxygens_on_one_Si": 6, "O_O_bonds": 0}, "structure_from_the_learned_potentials": {"cell_angstrom": [10.5, 10.5, 30.0], "elements": "O O Si O Si O O O O O Si Si O O O O O O O Si O O Si O O O O O Si O O O O Si O Si O Si O O Si O O O Si O O O Si O Si Si Si Si Si O O O O O O O O O Si Si Si Si O Si O Si Hf O O O Hf Hf O O O O O O Hf Hf O O O O O O O O O O O O O O O Hf Hf O O Hf Hf O O Hf Hf O O O Hf O O Hf Hf Hf O Hf O O O O O Hf O O Hf Hf O Hf O O O O Hf Hf O O Hf Hf Dy Pa Dy O O O O O O O O O O O O O O Dy O O Pa Pa Pa Dy", "tags": "000100110111100000111011001101010000010101100100101111111100111110000000112212212121222121111221222222112111122221221122112121122211211112121112111111111111111111111111", "positions_angstrom": [[3.497, 2.172, 6.523], [4.709, 10.22, 8.85], [0.591, 2.062, 8.885], [7.335, 2.506, 9.402], [2.102, 1.363, 6.533], [1.678, 7.81, 5.425], [0.401, 2.735, 10.404], [3.293, 1.04, 10.749], [9.574, 1.588, 8.541], [8.65, 0.622, 10.795], [7.125, 4.001, 9.927], [10.224, 4.228, 10.766], [6.027, 4.121, 11.113], [1.025, 2.388, 5.867], [9.637, 4.157, 6.616], [4.038, 8.484, 6.077], [7.383, 0.137, 8.492], [5.687, 0.768, 6.683], [4.882, 8.116, 11.018], [4.592, 4.595, 11.738], [0.186, 5.634, 10.045], [10.448, 8.305, 9.158], [4.616, 1.007, 9.809], [8.598, 4.328, 10.524], [1.365, 6.654, 7.805], [8.922, 6.267, 8.236], [8.862, 7.283, 10.94], [2.376, 7.789, 10.065], [2.509, 8.99, 6.183], [9.366, 7.077, 13.716], [2.26, 10.498, 5.658], [5.81, 0.901, 10.902], [4.19, 7.248, 8.454], [8.236, 1.189, 9.36], [9.948, 6.637, 5.89], [6.011, 10.142, 7.824], [7.526, 5.428, 6.196], [3.907, 7.223, 10.073], [5.747, 3.474, 6.598], [4.591, 1.61, 13.117], [4.978, 2.168, 7.137], [6.939, 7.506, 12.628], [0.052, 4.402, 12.329], [4.911, 2.234, 8.78], [9.001, 5.64, 6.744], [8.799, 9.373, 12.676], [5.216, 6.1, 6.558], [1.629, 1.094, 8.081], [0.667, 1.439, 13.932], [0.963, 3.523, 8.244], [5.437, 8.115, 12.571], [9.682, 6.859, 9.59], [5.814, 0.666, 12.494], [3.239, 1.952, 12.114], [8.537, 7.769, 12.484], [4.014, 5.762, 10.761], [4.723, 4.793, 13.338], [0.217, 3.087, 18.577], [6.573, 4.87, 8.65], [2.074, 9.091, 7.736], [5.484, 9.688, 12.966], [7.274, 1.064, 13.031], [9.832, 1.349, 13.023], [2.782, 1.619, 15.712], [8.674, 0.454, 12.398], [6.244, 4.941, 7.043], [4.938, 7.596, 7.085], [1.471, 7.997, 8.731], [6.199, 8.6, 7.358], [1.042, 6.544, 6.206], [1.518, 5.007, 5.923], [0.704, 3.779, 6.642], [9.7, 9.092, 20.361], [4.571, 5.163, 20.752], [6.289, 6.515, 22.76], [9.789, 3.992, 22.57], [6.278, 3.753, 20.436], [8.039, 5.399, 23.052], [8.035, 9.279, 24.506], [8.035, 7.864, 20.806], [6.289, 3.99, 22.568], [7.968, 5.153, 20.928], [2.789, 6.514, 22.762], [9.732, 0.226, 19.11], [4.538, 5.4, 23.052], [1.037, 0.152, 23.038], [8.042, 6.84, 24.572], [4.48, 2.583, 20.711], [9.788, 1.271, 22.752], [9.233, 8.037, 18.616], [9.625, 5.375, 18.973], [2.014, 5.969, 14.331], [7.465, 9.26, 16.181], [4.536, 9.28, 24.51], [4.539, 6.839, 24.575], [1.128, 5.162, 20.871], [6.286, 9.243, 22.556], [4.537, 4.026, 24.521], [9.789, 6.517, 22.75], [4.536, 1.584, 24.567], [9.789, 9.246, 22.554], [6.289, 7.989, 24.142], [4.557, 6.12, 18.646], [4.534, 10.108, 20.781], [2.789, 9.24, 22.556], [7.952, 6.5, 19.252], [9.969, 3.955, 20.398], [8.262, 2.711, 20.243], [8.352, 2.13, 17.237], [1.037, 5.4, 23.051], [9.789, 7.987, 24.137], [1.039, 4.026, 24.523], [1.038, 1.583, 24.569], [2.649, 10.329, 18.923], [2.789, 7.989, 24.143], [2.788, 1.266, 22.75], [6.043, 7.647, 19.05], [4.531, 1.126, 19.139], [9.788, 2.733, 24.15], [6.288, 2.732, 24.148], [0.573, 2.826, 14.83], [1.025, 1.227, 19.332], [8.037, 4.026, 24.524], [1.93, 1.647, 12.924], [2.787, 3.99, 22.567], [3.302, 7.585, 19.242], [6.367, 10.288, 18.868], [4.537, 0.15, 23.036], [1.034, 6.838, 24.572], [6.288, 1.267, 22.754], [7.922, 1.217, 18.94], [2.793, 3.819, 20.421], [8.038, 1.584, 24.57], [2.597, 9.002, 20.448], [1.016, 10.362, 20.939], [8.012, 6.306, 17.016], [1.105, 2.601, 20.828], [1.037, 9.278, 24.509], [3.933, 5.915, 14.835], [8.038, 0.153, 23.037], [2.839, 2.366, 18.784], [7.946, 10.43, 20.892], [6.423, 9.093, 20.494], [2.788, 2.732, 24.146], [1.05, 6.568, 18.533], [0.084, 5.166, 14.287], [5.611, 9.013, 16.994], [0.486, 5.07, 16.512], [6.417, 5.026, 18.811], [3.452, 4.08, 15.887], [4.736, 0.746, 17.147], [8.747, 4.421, 14.816], [3.458, 3.436, 11.578], [3.708, 9.05, 15.814], [2.796, 4.995, 18.643], [0.806, 0.029, 14.699], [6.279, 3.774, 16.054], [4.641, 6.578, 16.71], [0.914, 8.238, 16.942], [0.88, 1.043, 17.27], [0.88, 7.937, 20.271], [9.156, 8.114, 16.333], [4.516, 7.413, 13.657], [6.153, 2.35, 18.925], [2.127, 10.05, 16.402], [1.699, 3.186, 16.813], [8.077, 4.16, 16.824], [4.81, 2.304, 15.509]]}, "structure_after_r2SCAN": {"cell_angstrom": [10.5, 10.5, 30.0], "elements": "O O Si O Si O O O O O Si Si O O O O O O O Si O O Si O O O O O Si O O O O Si O Si O Si O O Si O O O Si O O O Si O Si Si Si Si Si O O O O O O O O O Si Si Si Si O Si O Si Hf O O O Hf Hf O O O O O O Hf Hf O O O O O O O O O O O O O O O Hf Hf O O Hf Hf O O Hf Hf O O O Hf O O Hf Hf Hf O Hf O O O O O Hf O O Hf Hf O Hf O O O O Hf Hf O O Hf Hf Dy Pa Dy O O O O O O O O O O O O O O Dy O O Pa Pa Pa Dy", "tags": "000100110111100000111011001101010000010101100100101111111100111110000000112212212121222121111221222222112111122221221122112121122211211112121112111111111111111111111111", "positions_angstrom": [[3.497, 2.172, 6.523], [4.709, 10.22, 8.85], [0.591, 2.062, 8.885], [7.332, 2.503, 9.394], [2.102, 1.363, 6.533], [1.678, 7.81, 5.425], [0.403, 2.734, 10.392], [3.218, 0.997, 10.673], [9.574, 1.588, 8.541], [8.591, 0.61, 10.794], [7.128, 3.996, 9.912], [10.227, 4.233, 10.709], [6.041, 4.121, 11.102], [1.025, 2.388, 5.867], [9.637, 4.157, 6.616], [4.038, 8.484, 6.077], [7.383, 0.137, 8.492], [5.687, 0.768, 6.683], [4.872, 8.181, 10.956], [4.575, 4.565, 11.654], [0.189, 5.648, 10.014], [10.448, 8.305, 9.158], [4.579, 1.005, 9.784], [8.604, 4.339, 10.49], [1.365, 6.654, 7.805], [8.922, 6.267, 8.236], [8.893, 7.329, 10.94], [2.364, 7.789, 10.069], [2.509, 8.99, 6.183], [9.312, 7.218, 13.7], [2.26, 10.498, 5.658], [5.752, 0.904, 10.891], [4.19, 7.248, 8.454], [8.236, 1.189, 9.36], [9.948, 6.637, 5.89], [6.011, 10.142, 7.824], [7.526, 5.428, 6.196], [3.899, 7.247, 10.058], [5.747, 3.474, 6.598], [4.455, 1.615, 13.032], [4.978, 2.168, 7.137], [6.928, 7.6, 12.542], [0.07, 4.423, 12.262], [4.911, 2.234, 8.78], [9.001, 5.64, 6.744], [8.764, 9.475, 12.702], [5.216, 6.1, 6.558], [1.629, 1.094, 8.081], [0.557, 1.585, 13.776], [0.963, 3.523, 8.244], [5.412, 8.151, 12.501], [9.681, 6.872, 9.578], [5.711, 0.675, 12.472], [3.151, 1.977, 11.978], [8.512, 7.885, 12.435], [4.037, 5.797, 10.753], [4.619, 4.658, 13.263], [-0.02, 3.144, 18.324], [6.573, 4.87, 8.65], [2.074, 9.091, 7.736], [5.38, 9.706, 12.969], [7.154, 1.106, 13.03], [9.679, 1.54, 12.941], [2.589, 1.716, 15.473], [8.569, 0.544, 12.396], [6.244, 4.941, 7.043], [4.938, 7.596, 7.085], [1.471, 7.997, 8.731], [6.199, 8.6, 7.358], [1.042, 6.544, 6.206], [1.518, 5.007, 5.923], [0.704, 3.779, 6.642], [9.444, 9.151, 20.054], [4.311, 5.215, 20.452], [6.019, 6.563, 22.447], [9.519, 4.04, 22.257], [6.033, 3.787, 20.125], [7.769, 5.448, 22.739], [7.765, 9.327, 24.193], [7.785, 7.939, 20.507], [6.019, 4.038, 22.255], [7.697, 5.216, 20.626], [2.519, 6.562, 22.449], [9.466, 0.276, 18.785], [4.268, 5.448, 22.739], [0.767, 0.2, 22.725], [7.772, 6.888, 24.259], [4.227, 2.632, 20.424], [9.518, 1.319, 22.439], [9.024, 8.058, 18.332], [9.324, 5.395, 18.644], [1.98, 6.008, 14.158], [7.234, 9.332, 15.891], [4.266, 9.328, 24.197], [4.269, 6.887, 24.262], [0.848, 5.22, 20.555], [6.016, 9.291, 22.244], [4.267, 4.074, 24.208], [9.519, 6.565, 22.437], [4.266, 1.632, 24.254], [9.519, 9.294, 22.242], [6.019, 8.037, 23.83], [4.296, 6.154, 18.414], [4.274, 10.166, 20.477], [2.519, 9.288, 22.243], [7.684, 6.574, 18.975], [9.704, 4.005, 20.089], [7.991, 2.773, 19.916], [8.066, 2.204, 16.942], [0.768, 5.448, 22.738], [9.519, 8.036, 23.824], [0.769, 4.074, 24.21], [0.768, 1.631, 24.256], [2.375, 10.37, 18.628], [2.519, 8.037, 23.83], [2.518, 1.315, 22.438], [5.776, 7.678, 18.805], [4.27, 1.154, 18.871], [9.519, 2.781, 23.837], [6.018, 2.78, 23.836], [0.46, 2.976, 14.667], [0.746, 1.275, 19.043], [7.767, 4.074, 24.212], [1.806, 1.789, 12.757], [2.517, 4.038, 22.254], [3.042, 7.631, 18.967], [6.131, 10.31, 18.555], [4.267, 0.199, 22.723], [0.764, 6.887, 24.259], [6.018, 1.315, 22.441], [7.653, 1.261, 18.619], [2.521, 3.861, 20.136], [7.768, 1.632, 24.258], [2.324, 9.047, 20.15], [0.743, 10.412, 20.634], [7.746, 6.408, 16.754], [0.845, 2.643, 20.557], [0.767, 9.326, 24.196], [3.866, 5.874, 14.695], [7.768, 0.202, 22.724], [2.592, 2.41, 18.526], [7.682, 10.501, 20.583], [6.169, 9.154, 20.198], [2.518, 2.781, 23.833], [0.76, 6.63, 18.233], [0.015, 5.298, 14.136], [5.393, 8.998, 16.72], [0.35, 5.151, 16.318], [6.177, 5.056, 18.504], [3.37, 4.109, 15.803], [4.47, 0.728, 16.89], [8.655, 4.598, 14.655], [3.452, 3.418, 11.366], [3.498, 9.085, 15.535], [2.524, 5.037, 18.363], [0.673, 0.136, 14.469], [6.088, 3.913, 15.753], [4.475, 6.673, 16.509], [0.685, 8.322, 16.656], [0.715, 1.154, 16.994], [0.616, 7.996, 19.982], [8.911, 8.167, 16.033], [4.544, 7.331, 13.537], [5.876, 2.378, 18.624], [1.951, 10.105, 16.152], [1.555, 3.258, 16.62], [7.852, 4.269, 16.581], [4.654, 2.342, 15.326]]}, "notes_on_the_results": {"known_limit": "Where our DFT code holds a lanthanide's 4f shell in the core, it uses pslibrary's PAW files with an added f projector. That projector was set by agreement with VASP, so a repeat in VASP isn't wholly independent. "}, "run_times": ["melt and quench of 2 cells with the learned potential PET-MAD, 64 runs (168 atoms): 2,068 to 5,717 s each on 4 vCPUs (AMD EPYC, Intel Xeon).", "r²SCAN relaxation in our DFT code, 128 runs (168 atoms): 324 to 1,745 s each on 16 vCPUs (AMD EPYC, Intel Xeon).", "HSE06 single point in our DFT code, 4 runs (168 atoms): 558 to 1,203 s each on 16 vCPUs (AMD EPYC, Intel Xeon)."]}